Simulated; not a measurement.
{"formula": "NbMnB3", "space_group": "Cmcm", "property": "relaxed structure and formation energy", "method": {"name": "r²SCAN", "program": "dft", "known_error": "On magnetic metals in our tests, it missed measured formation enthalpies by 0.08 eV per atom and volumes by 2% on average. Its competing phases and elements may have used any of our builds. Put on one zero, their energies agreed within 0.13 meV per atom in nine of ten, but about one magnetic run in fifty ended in another state."}, "notes": ["A learned potential took the relaxation's first steps, and DFT finished it. No distortion of lower symmetry was looked for, except any that an order of spins or orbitals brings, so the crystal may be unstable against one.", "The hull is built from a list of measured and predicted phases of these elements, in the same method. Most of those were relaxed by a learned potential and then loosely by DFT, which in a few left the potential's cell as it was.", "In our tests the cohesive energies of 22 transition metals missed by 0.4 eV per atom on average, and a compound carries its elements' errors in proportion.", "The states at the Fermi level are averaged over about 0.1 eV.", "A label such as B1 counts that element's sites, in the structure's order.", "The formation energy is relative to bcc Nb, antiferromagnetic δ-Mn (lower in r²SCAN than its usual form) and α-rhombohedral B.", "Our list of phases has no other structure of this formula, so none was compared.", "r²SCAN can give a metal moments that are too large, or that the real one lacks, and can choose the wrong order."], "structure": {"cell": {"a": 3.209, "b": 18.317, "c": 3.054}, "sites": [["Nb", "4c", 0, 0.0738, 0.25], ["Mn", "4c", 0, 0.7941, 0.25], ["B", "4c", 0, 0.3747, 0.25], ["B", "4c", 0, 0.4752, 0.25], ["B", "4c", 0, 0.677, 0.25]], "relaxed_in": "r²SCAN", "before_relaxation": {"source": "a calculated one from the Open Quantum Materials Database", "space_group": "Cmcm", "cell": {"a": 3.21, "b": 18.249, "c": 3.062}, "sites": [["Nb", "4c", 0, 0.0753, 0.25], ["Mn", "4c", 0, 0.7948, 0.25], ["B", "4c", 0, 0.3731, 0.25], ["B", "4c", 0, 0.475, 0.25], ["B", "4c", 0, 0.6791, 0.25]]}}, "values": {"formation_energy_eV_per_atom": -0.647, "energy_above_hull_meV_per_atom": 3, "cohesive_energy_eV_per_atom": 6.29, "band_gap_eV": 0.0, "states_at_fermi_level_per_eV_per_atom": 0.27, "unenhanced_sommerfeld_coefficient_mJ_per_K2_per_mol_of_atoms": 0.64, "density_g_per_cm3": 6.67, "volume_Å3_per_atom": 8.98, "magnetic_order": "antiferromagnetic", "kind_of_order_is_decided_in_this_method": true, "net_moment_μB_per_formula_unit": 0.0, "dimensions_of_bonding": 3, "is_polar": false, "nearest_neighbours_Å": {"B–B": 1.78, "Mn–B": 2.15, "Nb–B": 2.39}, "neighbours": {"Nb": "12 B at 2.39 to 2.48 Å, 2 Mn at 2.86 Å and 6 Nb (2 at 3.05, 2 at 3.11 and 2 at 3.21 Å)", "Mn": "7 B (1 at 2.15, 2 at 2.18 and 4 at 2.28 Å), 6 Mn (4 at 2.74 and 2 at 3.05 Å) and 2 Nb at 2.86 Å", "B1": "3 B (2 at 1.80 and 1 at 1.84 Å), 2 Mn at 2.18 Å and 4 Nb at 2.41 Å", "B2": "3 B (2 at 1.78 and 1 at 1.84 Å) and 6 Nb (4 at 2.39 and 2 at 2.42 Å)", "B3": "2 B at 1.80 Å (116° apart), 5 Mn (1 at 2.15 and 4 at 2.28 Å) and 2 Nb at 2.48 Å"}, "lowest_mixture_of_other_formulas": [{"formula": "NbMn2B4", "space_group": "Immm", "share_of_atoms": 0.7, "formation_energy_eV_per_atom": -0.605, "structure_is_by_analogy": true}, {"formula": "Nb5B12", "space_group": "R-3m", "share_of_atoms": 0.189, "formation_energy_eV_per_atom": -0.719, "structure_is_from": "our own calculations"}, {"formula": "Nb2B3", "space_group": "Cmcm", "share_of_atoms": 0.111, "formation_energy_eV_per_atom": -0.819, "structure_is_from": "the Materials Project"}], "energy_above_that_mixture_meV_per_atom": 3}, "notes_on_the_results": {"notes": ["The relaxed crystal is itself among the listed phases, one from OQMD.", "Its electrons could fill whole bands, but these overlap the next by at least 1.17 eV."]}, "run_times": {"relaxation_and_ground_state": ["The learned potential PET-OMat, first guess at the structure, which DFT may not use (10 atoms): 15 s on 4 vCPUs (AMD EPYC).", "r²SCAN single point, 8 runs (10 atoms): from 7 s (96 k-points, spin-polarised) to 21 s (384 k-points, spin-polarised, light settings) on 4 vCPUs (AMD EPYC), summing to 1.9 min.", "r²SCAN single point, 11 runs (spin-polarised): from 10 s (20 atoms, 264 k-points, light settings) to 21 s (20 atoms, 288 k-points, light settings) on 16 vCPUs (AMD EPYC), summing to 2.7 min.", "r²SCAN relaxation, 5 runs: from 9 s (10 atoms, 384 k-points, 7 steps) to 34 s (20 atoms, 216 k-points, spin-polarised, 7 steps) on 16 vCPUs (AMD EPYC), summing to 91 s.", "r²SCAN single point with band energies (20 atoms, 480 k-points, bands at 246 k-points, spin-polarised): 32 s on 16 vCPUs (AMD EPYC).", "Together these used 84 vCPU-minutes."]}}